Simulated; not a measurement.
{"formula": "LaAu3Zn4", "space_group": "P4/mmm", "property": "plasma frequency and Fermi velocity", "method": {"name": "r²SCAN", "program": "The DFT code and BoltzTraP2 26.3.1", "known_error": "In our tests on 28 metals, its plasma frequencies missed the measured ones by 13% in the median and were mostly too high, most of all in the magnets Fe and FeSn, at 1.7 and 2.6 times the measured."}, "notes": ["BoltzTraP2 interpolated the bands from 798 irreducible k-points. The sums over the Fermi surface are at 300 K, without spin–orbit coupling. The plasma frequency is Drude's, unscreened. All electrons are taken to have one mean free path λ, which isn't calculated. Correlations that make electrons heavier are left out."], "values": {"plasma_frequency_eV": 5.6, "rms_fermi_velocity_1e5_m_per_s": 7.29, "resistivity_times_mean_free_path_1e-16_ohm_m2": 12.0, "lowest_plasma_frequency_eV": 4.63, "highest_plasma_frequency_eV": 6.03, "resistivity_times_mean_free_path_along_best_axis_1e-16_ohm_m2": 10.1, "resistivity_times_mean_free_path_along_worst_axis_1e-16_ohm_m2": 19.1}, "structure": {"cell": {"a": 4.209, "c": 8.954}, "sites": [["La", "1a", 0, 0, 0], ["Au", "1b", 0, 0, 0.5], ["Au", "2h", 0.5, 0.5, 0.1546], ["Zn", "4i", 0, 0.5, 0.3297]], "relaxed_in": "r²SCAN", "starting_structure": "a calculated one from the Alexandria database"}, "ground_state": {"method": "r²SCAN", "program": "dft", "energy_above_hull_meV_per_atom": 51, "magnetic_order": "none"}, "notes_on_the_results": {"notes": ["The plasma frequency is 6.03 eV in the ab plane and 4.63 along c, with a root mean square of 5.60. On their own k-mesh, these sums have 0.45 states per eV and atom at the Fermi level.", "The resistivity times λ is 10.1 × 10⁻¹⁶ Ω m² in the ab plane and 19.1 along c, with a harmonic mean of 12.0."]}, "run_times": {"this_property": ["r²SCAN single point with band energies, 2 runs (8 atoms, 294 k-points): 17 s (bands at 60 k-points) and 18 s (bands at 126 k-points) on 4 vCPUs (AMD EPYC).", "r²SCAN single point with band energies, 5 runs (8 atoms, 294 k-points): from 9 s (bands at 312 k-points) to 14 s (bands at 320 k-points) on 16 vCPUs (AMD EPYC), summing to 58 s.", "BoltzTraP2, band interpolation and Boltzmann transport, 4 runs (8 atoms, 7 bands): from 8 s (60 irreducible k-points) to 14 s (798 irreducible k-points) on 4 vCPUs (AMD EPYC), summing to 43 s.", "Together these used 21 vCPU-minutes."]}}